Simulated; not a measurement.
{"material": "amorphous Ge₄₄Sb₂₁S₂₃Se₁₂", "nominal_atomic_percent": {"Ge": 44.0, "S": 23.0, "Sb": 21.0, "Se": 12.0}, "how_its_cells_were_made": "A learned potential (a NEP) cooled 6 melts of about 100 atoms (starting temperature 1200 K) at 0.7 K/ps, under 0.3 GPa, and another, PET-MAD, annealed them. VASP, in r²SCAN+rVV10 without spin, then relaxed each glass's atoms and volume at 0 K. The melts were cooled under a load, which was chosen to bring six trial glasses near their measured densities. So fast a quench leaves more disorder than a real glass has, and the composition may really crystallise or unmix.", "cell": "Number 4 of 6. One cell's values scatter about the glass's.", "atoms_in_the_cell": {"Ge": 45, "S": 24, "Sb": 22, "Se": 12}, "structure": {"method": "A learned potential's quench, last relaxed in r²SCAN+rVV10 by our DFT code.", "cubic_cell_side_angstrom": 13.935, "positions_angstrom": {"Ge": [[0.19, 4.55, 5.17], [12.96, 8.78, 5.74], [0.34, 2.2, 4.69], [1.87, 7.91, 10.05], [9.68, 5.95, 8.54], [0.55, 6.63, 8.35], [4.88, 10.5, 1.78], [6.42, 0.54, 1.1], [0.09, 0.61, 6.54], [10.36, 4.79, 11.68], [3.91, 3.41, 9.99], [11.76, 7.46, 3.97], [4.9, 12.3, 3.67], [13.78, 10.93, 4.97], [8.28, 13.88, 4.81], [2.66, 13.25, 3.78], [0.9, 0.63, 8.86], [11.48, 10.54, 10.9], [7.93, 12.72, 0.56], [10.44, 0.82, 11.82], [8.39, 13.37, 12.18], [10.91, 3.26, 3.26], [7.9, 7.43, 3.51], [4.0, 9.26, 9.66], [0.34, 1.02, 0.2], [7.09, 8.42, 9.24], [7.06, 3.4, 3.72], [2.69, 2.21, 8.19], [5.72, 12.66, 9.35], [10.06, 1.45, 1.57], [10.13, 2.18, 8.35], [7.32, 5.84, 6.52], [12.12, 5.42, 8.39], [7.62, 10.97, 9.15], [1.6, 12.11, 1.93], [13.48, 1.48, 10.79], [1.97, 12.27, 9.29], [3.93, 11.57, 10.64], [1.38, 12.63, 5.77], [4.68, 6.24, 11.49], [3.94, 1.55, 6.14], [11.05, 10.63, 8.44], [5.48, 13.58, 6.98], [6.3, 0.41, 11.19], [5.04, 7.99, 2.68]], "S": [[8.99, 2.29, 4.53], [12.65, 12.01, 7.73], [12.18, 3.15, 7.96], [0.81, 13.89, 12.16], [8.74, 7.56, 7.26], [5.24, 8.7, 7.86], [8.39, 5.39, 4.35], [5.83, 11.74, 5.62], [4.47, 5.55, 9.32], [11.84, 8.63, 7.68], [12.41, 1.51, 3.61], [2.71, 11.61, 7.24], [11.68, 13.89, 10.23], [9.6, 2.75, 10.83], [8.68, 4.12, 7.68], [9.74, 13.13, 1.81], [11.32, 8.31, 11.29], [9.16, 11.36, 7.5], [6.06, 0.42, 3.35], [7.43, 0.74, 6.82], [13.55, 13.04, 1.48], [6.23, 8.36, 4.63], [6.9, 7.15, 1.53], [0.09, 4.48, 1.7]], "Sb": [[9.55, 8.22, 13.0], [2.19, 6.55, 12.39], [11.59, 5.19, 5.46], [4.2, 5.62, 5.96], [1.95, 3.71, 11.86], [0.36, 10.17, 10.24], [3.93, 3.34, 13.92], [13.0, 5.95, 13.92], [6.49, 2.91, 10.33], [11.57, 13.57, 6.13], [3.86, 5.43, 3.05], [12.36, 11.8, 13.27], [1.1, 6.12, 3.26], [6.31, 4.51, 12.73], [0.62, 9.89, 13.07], [3.07, 11.44, 13.73], [10.82, 9.99, 1.02], [13.02, 8.28, 1.66], [1.82, 4.55, 7.22], [2.8, 1.95, 3.64], [10.19, 5.58, 0.29], [4.39, 0.55, 13.31]], "Se": [[5.47, 8.51, 11.52], [5.6, 3.36, 6.17], [8.63, 6.16, 10.66], [11.73, 1.84, 13.6], [8.77, 11.17, 11.31], [7.92, 2.35, 0.7], [9.72, 8.79, 4.06], [7.11, 10.49, 0.79], [11.75, 11.86, 4.17], [1.33, 10.09, 3.19], [1.17, 7.83, 6.35], [12.55, 5.16, 10.83]]}}, "density": {"method": "The volume that VASP's r²SCAN+rVV10 gave after the learned potential's quench.", "known_error": "It was about 4% under the measured density in 32 chalcogenide glasses and films.", "g_per_cm3": 4.7}, "thermal_conductivity": {"method": "Calculated by the harmonic theory of Allen and Feldman, in r²SCAN+rVV10 without spin, by our plane-wave PAW DFT code. That relaxed the cell's atoms again at its volume, to 0.003 eV/Å, and found its force constants by perturbation theory, at 300 eV and Γ. They were interpolated to 4×4×4 wavevectors. The long-ranged forces of the Born charges are left out in this cell, where the filled and empty levels at that k-point, which may be a defect's, lie within 0.5 eV, and the levels there are smeared by 0.05 eV. A mode's diffusivity sums its couplings to the others by the heat flux, and we gave that sum's delta function a Gaussian's standard deviation of 0.45 meV, which is four spacings of the lower half of the modes. The modes have Bose–Einstein statistics, and the structure is frozen at every temperature. Anharmonicity, the long free paths of sound waves, any electrons' heat and a film's interfaces are left out.", "known_error": "It usually reads low, and it failed its check on changes. For about 35 chalcogenide glasses and films at room temperature, it gave a median of about 0.75 of the measured value, and 0.6 to 1.15 for eight in ten. Most bulk selenides read about 0.7, as did Ge₂Sb₂Te₅, the best-measured film, while one laboratory's films and two Te-rich glasses mostly read high. It followed the changes among bulk Ge–Ga–Se glasses, but among like tellurides it did worse than assuming none. Other temperatures are unchecked, and many such glasses soften or crystallise below 600 K.", "at_300_k_w_per_m_k": 0.189, "along_x_y_and_z_at_300_k_w_per_m_k": [0.188, 0.193, 0.185], "by_temperature_w_per_m_k": {"100 K": 0.168, "150 K": 0.18, "200 K": 0.185, "250 K": 0.187, "300 K": 0.189, "400 K": 0.19, "500 K": 0.191, "600 K": 0.191}}, "run_times": ["r²SCAN+rVV10 relaxation, perturbation theory and Allen–Feldman sums in our DFT code (103 atoms): 844 s on 16 vCPUs (AMD EPYC)."]}